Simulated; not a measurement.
{"formula": "Bi2Sn2Te5", "space_group": "P-3m1", "property": "Mössbauer parameters", "of": {"nucleus": "119Sn"}, "method": {"name": "r²SCAN+rVV10", "program": "dft", "known_error": "In our tests its isomer shifts missed 27 measured ones by 0.12 mm/s on average, and its splittings were typically a quarter off, and too large for tin(II)."}, "notes": ["The parameters are for atoms at rest. Velocities are for the γ ray of 23.87 keV. The splitting has the sign of eQVzz, for the excited level's tabulated quadrupole moment Q of −132 mb (Stone, IAEA, INDC(NDS)-0833, 2021).", "The isomer shift is against CaSnO₃ or SnO₂, from the density at the nucleus by a straight line that is fitted to the measured shifts of 27 sites. How well it ranks similar crystals hasn't been tested.", "Spin–orbit coupling is left out, which can move the gradients at and beside Bi, Sn and Te. In our tests it moved some heavy elements' by next to nothing, and Bi's in Bi₂Se₃ by over half.", "The remaining notes are on the crystal's structure and ground state.", "Without spin–orbit coupling, the gap in r²SCAN+rVV10 of a compound of Pb, Bi or Po can be far wider than the real one, as it is in PbTe and Bi₂Te₃.", "With spin–orbit coupling a gap in r²SCAN+rVV10 is usually too narrow, so it needn't be nearer the real one than the gap without."], "structure": {"cell": {"a": 4.43, "c": 17.761}, "sites": [["Bi", "2c", 0, 0, 0.323], ["Sn", "2d", "1/3", "2/3", 0.1048], ["Te", "1a", 0, 0, 0], ["Te", "2d", "1/3", "2/3", 0.4179], ["Te", "2d", "1/3", "2/3", 0.7923]], "relaxed_in": "r²SCAN+rVV10", "starting_structure": "a calculated one from the Open Quantum Materials Database"}, "values": {"sites": {"Sn": {"isomer_shift_mm_per_s": 3.51, "quadrupole_splitting_mm_per_s": -0.02, "Vzz_1e21_V_per_m2": 0.26, "asymmetry": 0, "Vzz_axis": "along c"}}}, "ground_state": {"method": "r²SCAN+rVV10", "program": "dft", "energy_above_hull_meV_per_atom": 3, "magnetic_order": "none"}, "notes_on_the_results": {"notes": ["By Löwdin's projections, Sn's valence shell holds 1.88 s and 1.96 p electrons, of which the p orbital along the axis of Vzz holds 0.66 electrons, and the two across it 0.65 each on average. These counts move charge from anions to cations, so they compare only between sites with like neighbours, and to about 0.03 electron. In our tests an imbalance of under 0.2 electron followed the gradient poorly. In a few test crystals an s electron was worth about +3.6 mm/s of shift, and a p electron −0.4."]}, "run_times": {"this_property": ["r²SCAN+rVV10 single point with electric field gradients (9 atoms, 225 k-points): 21 s on 4 vCPUs (AMD EPYC).", "r²SCAN+rVV10 single point (9 atoms, 225 k-points): 26 s on 4 vCPUs (AMD EPYC).", "Together these used 3.1 vCPU-minutes."]}}